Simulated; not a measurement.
{"formula": "PbAs2O6", "space_group": "P-31m", "property": "phonon spectrum", "method": {"name": "harmonic phonons by finite displacements in r²SCAN", "program": "The DFT code for the forces and phonopy 4.13 for the interpolation, with our own scripts for the force constants and sums", "known_error": "In our tests of r²SCAN on insulators without moments, the highest optical frequency at Γ, without any longitudinal shift, was typically 1.3% from the measured one (91 crystals) and the entropy at 298 K 1.2% (62), with nine in ten within about 6 and 4%, but one soft polar mode was 30% too low."}, "notes": ["The force constants are from frozen waves at 8 distinct wavevectors, on a superlattice that is at least 14 Å across.", "The LO–TO splitting is from Born charges and ε∞ found by perturbation theory with r²SCAN.", "The optical frequencies at Γ are without the shift of the longitudinal modes.", "The sums over the modes are given whether or not the crystal survives to each temperature, and leave out anharmonicity and thermal expansion.", "An instability between the calculated wavevectors could be missed, as could a weak one to a uniform strain.", "The Debye temperature is that of a Debye spectrum with the same mean frequency, and can lie far from the usual one, which rests on the sound waves.", "The dispersion's lines are in the reciprocal axes of the conventional cell, and run from Γ up to the wave that doubles the primitive cell. A point with * is interpolated, which is least sure for the lowest branches, and can make a real mode imaginary. At ζ = 0 the longitudinal modes have their shift for that direction.", "The vibrations are calculated without spin–orbit coupling, which can shift them with such heavy atoms.", "The remaining notes are on the crystal's structure and ground state.", "The gap in r²SCAN is typically 20 to 30% too narrow, by our tests.", "With spin–orbit coupling a gap in r²SCAN is usually too narrow, so it needn't be nearer the real one than the gap without."], "structure": {"cell": {"a": 4.889, "c": 5.528}, "sites": [["Pb", "1a", 0, 0, 0], ["As", "2d", "1/3", "2/3", 0.5], ["O", "6k", 0.3841, 0, 0.3127]], "relaxed_in": "r²SCAN", "starting_structure": "a calculated one from the Materials Project"}, "values": {"has_imaginary_modes": false, "highest_frequency_cm-1": 759, "optical_frequencies_at_gamma_cm-1": [82, 82, 83, 206, 252, 252, 294, 344, 344, 350, 401, 401, 496, 496, 502, 502, 565, 565, 620, 638, 695, 733, 743, 743], "highest_longitudinal_frequency_at_gamma_cm-1": 756, "frequencies_at_zone_boundary_cm-1": {"L": [53, 61, 66, 90, 136, 155, 259, 260, 265, 284, 307, 309, 332, 422, 430, 494, 504, 558, 559, 600, 602, 632, 659, 687, 724, 731, 750], "M": [55, 62, 75, 85, 144, 158, 250, 266, 269, 298, 306, 308, 331, 416, 428, 491, 505, 556, 569, 615, 617, 622, 654, 712, 728, 729, 737], "A": [58, 58, 70, 70, 118, 132, 208, 245, 245, 323, 337, 351, 351, 400, 400, 497, 497, 524, 524, 586, 586, 640, 694, 729, 729, 729, 759]}, "dispersion_cm-1": {"(ζ, 0, 0)": {"ζ = 0": [0, 0, 0, 82, 83, 101, 206, 252, 252, 294, 344, 350, 375, 401, 401, 496, 502, 502, 560, 565, 620, 638, 695, 702, 733, 743, 743], "ζ = 1/4*": [34, 53, 75, 91, 105, 162, 186, 240, 258, 300, 329, 345, 366, 407, 407, 496, 505, 537, 558, 582, 615, 631, 686, 706, 731, 737, 739], "ζ = 1/2": [55, 62, 75, 85, 144, 158, 250, 266, 269, 298, 306, 308, 331, 416, 428, 491, 505, 556, 569, 615, 617, 622, 654, 712, 728, 729, 737]}, "(ζ, ζ, 0)": {"ζ = 0": [0, 0, 0, 82, 83, 101, 206, 252, 252, 294, 344, 350, 375, 401, 401, 496, 502, 502, 560, 565, 620, 638, 695, 702, 733, 743, 743], "ζ = 1/3*": [63, 63, 65, 139, 139, 164, 240, 252, 252, 291, 291, 358, 372, 372, 434, 468, 528, 560, 560, 609, 609, 635, 680, 680, 732, 732, 737], "ζ = 1/2": [55, 62, 75, 85, 144, 158, 250, 266, 269, 298, 306, 308, 331, 416, 428, 491, 505, 556, 569, 615, 617, 622, 654, 712, 728, 729, 737]}, "(0, 0, ζ)": {"ζ = 0": [0, 0, 0, 82, 82, 165, 206, 252, 252, 307, 344, 344, 350, 401, 401, 496, 496, 502, 502, 565, 565, 638, 695, 733, 743, 743, 756], "ζ = 1/4*": [38, 38, 72, 78, 78, 155, 207, 248, 248, 312, 346, 348, 348, 401, 401, 498, 498, 513, 513, 573, 573, 639, 694, 731, 737, 737, 758], "ζ = 1/2": [58, 58, 70, 70, 118, 132, 208, 245, 245, 323, 337, 351, 351, 400, 400, 497, 497, 524, 524, 586, 586, 640, 694, 729, 729, 729, 759]}}, "density_of_states": {"bin_width_cm-1": 40, "percent_of_modes": [0, 10, 5, 4, 4, 2, 8, 6, 6, 4, 5, 1, 6, 6, 6, 8, 3, 5, 11]}, "mean_frequency_cm-1": 405, "mean_frequency_by_element_cm-1": {"Pb": 69, "As": 313, "O": 492}, "debye_temperature_of_the_mean_frequency_K": 777, "widest_gap_cm-1": 16, "branch_groups": [{"branches": 9, "range_cm-1": [0, 273], "kinetic_energy_percent": {"O": 35, "Pb": 33, "As": 32}}, {"branches": 6, "range_cm-1": [282, 451], "kinetic_energy_percent": {"O": 66, "As": 34}}, {"branches": 12, "range_cm-1": [467, 759], "kinetic_energy_percent": {"O": 91}}], "zero_point_energy_meV_per_atom": 75.3, "vibrational_free_energy_meV_per_atom": {"50 K": 75, "100 K": 73, "200 K": 64, "298 K": 48, "600 K": -34, "1000 K": -198}, "vibrational_entropy_J_per_K_mol_atoms": {"50 K": 2.0, "100 K": 5.5, "200 K": 12.4, "298 K": 18.6, "600 K": 33.0, "1000 K": 44.9}, "isochoric_heat_capacity_J_per_K_mol_atoms": {"50 K": 3.4, "100 K": 6.9, "200 K": 13.4, "298 K": 17.8, "600 K": 22.6, "1000 K": 24.1}, "isochoric_specific_heat_at_298_K_J_per_g_K": 0.353, "mean_on_site_force_constant_N_per_m": {"Pb": 77, "As": 569, "O": 262}, "rms_displacement_along_one_axis_at_298_K_Å": {"Pb": 0.097, "As": 0.063, "O": 0.08}, "rms_displacement_along_one_axis_at_0_K_Å": {"Pb": 0.036, "As": 0.033, "O": 0.053}, "rms_displacement_by_axis_at_298_K_Å": {"Pb": {"c": 0.096, "perpendicular to c": 0.097}, "As": {"c": 0.073, "perpendicular to c": 0.057}, "O": {"c": 0.086, "perpendicular to c": 0.076}}}, "ground_state": {"method": "r²SCAN", "program": "dft", "energy_above_hull_meV_per_atom": 0, "magnetic_order": "none"}, "notes_on_the_results": {"notes": ["The zone's boundary is listed only where a wave doubles the cell. The softest mode there has 85% of its kinetic energy on Pb, and moves the atoms mostly perpendicular to c. Pb moves furthest."]}, "run_times": {"this_property": ["r²SCAN single point, 9 runs (9 atoms, 192 k-points): 9 to 17 s each on 4 vCPUs (AMD EPYC), summing to 2.3 min.", "r²SCAN single point, 45 runs: from 8 s (18 atoms, 96 k-points) to 41 s (54 atoms, 32 k-points) on 16 vCPUs (AMD EPYC), summing to 15 min.", "r²SCAN DFPT permittivity and Born charges with their ground state (9 atoms, 81 k-points, further k-points of its own for the field's response): 19 s on 4 vCPUs (AMD EPYC).", "phonopy, phonon spectrum and thermal properties from given force constants (9 atoms): 4 s on 4 vCPUs (AMD EPYC).", "phonopy, phonon density of states from given force constants (9 atoms): 3 s on 4 vCPUs (AMD EPYC).", "phonopy, phonon dispersion from given force constants (9 atoms): 2 s on 4 vCPUs (AMD EPYC).", "Together these used 4.2 vCPU-hours."]}}